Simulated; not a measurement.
{"formula": "Pb2V3O9", "space_group": "Cc", "property": "refractive index and optical absorption", "method": {"name": "r²SCAN+U by independent particles, moved to HSE06's gap, without excitons, local fields, phonons or spin–orbit coupling", "program": "dft", "known_error": "We have no test on magnets, and in our tests on 54 other crystals with direct gaps over 1.2 eV, it missed the refractive index measured below the gap by 3% on average."}, "notes": ["In a magnet one shift for all transitions is crude, and those within an ion's own shell, which colour many such crystals, are missing. If p, d or f levels of Pb form a band edge, spin–orbit coupling mixes them, which can brighten a weak or forbidden transition, though not one that parity forbids, and can shrink the spread between polarisations.", "The onsets share the error of HSE06's gap. In our tests on seven magnetic oxides of Ti or V, HSE06's gap was 0.9 to 2.2 eV wider than the measured one.", "The remaining notes are on the crystal's structure and ground state.", "r²SCAN+U can choose the wrong magnetic order, or give one to a crystal that really has none.", "A U can give moments to a compound with one d electron that really has none, as it does the metal SrVO₃, and VO₂, whose ions really pair."], "structure": {"cell": {"a": 7.636, "b": 16.373, "c": 7.039, "beta": 119.46}, "sites": [["Pb", "4a", 0.0112, 0.0473, 0.0304], ["Pb", "4a", 0, 0.3795, 0.5], ["V", "4a", 0.0477, 0.4197, 0.0172], ["V", "4a", 0.3284, 0.2554, 0.2998], ["V", "4a", 0.537, 0.3388, 1.0073], ["O", "4a", 0.1499, 0.0974, 0.7269], ["O", "4a", 0.2064, 0.4789, 0.9799], ["O", "4a", 0.1873, 0.3613, 0.2534], ["O", "4a", 0.2067, 0.2203, 0.4773], ["O", "4a", 0.3786, 0.275, 0.0497], ["O", "4a", 0.3898, 0.0179, 0.5479], ["O", "4a", 0.4067, 0.1412, 0.2843], ["O", "4a", 0.4166, 0.4003, 0.7841], ["O", "4a", 0.5408, 0.2868, 0.5082]], "relaxed_in": "r²SCAN+U (U = 1 eV on V)", "starting_structure": "a measured one from the Crystallography Open Database"}, "values": {"refractive_index_at_long_wavelengths": 2.21, "electronic_permittivity": 4.87, "refractive_index_at_589_nm": 2.28, "refractive_index_at_589_nm_by_polarisation": {"nearly perpendicular to the ab plane": 2.26, "at 3° from a": 2.27, "along b": 2.31}, "birefringence_at_long_wavelengths": 0.038, "birefringence_at_589_nm": 0.044, "abbe_number": 23, "onset_of_direct_absorption_at_1_per_μm_eV": 3.69, "onset_above_band_gap_eV": 0.73, "onset_of_direct_absorption_at_10_per_μm_eV": 4.25, "direct_absorption_at_589_nm_per_μm": 0, "efficiency_of_an_ideal_solar_cell_0.5_μm_thick_by_direct_absorption_percent": 1.4}, "ground_state": {"method": "r²SCAN+U", "program": "dft", "energy_above_hull_meV_per_atom": 5, "magnetic_order": "antiferromagnetic"}, "notes_on_the_results": {"notes": ["Every transition is moved up by 1.44 eV, which makes the least direct gap 2.97 eV, as in HSE06. That is also its band gap.", "The transition across r²SCAN+U's least direct gap is forbidden or nearly so: its Kane energy 2|p|²/m is under 0.01 eV. The first transition at that point whose mean Kane energy is 1 eV or more lies 2.76 eV higher.", "Direct absorption that is under 1 per μm, but can still matter in a thick piece, begins at the least direct gap of 2.97 eV.", "Some polarisation reaches 1 per μm at 3.50 eV, and at 3.93 eV all of them do, a spread of 0.42 eV. The first polarisation lies at 14° from b and the last at 50° from c, 89° apart. In between, the strongest absorption falls back to 0.35 per μm, at 3.62 eV.", "Up to 10 eV, the mean ε₂, smoothed by 0.1 eV, has peaks of 0.95 at 4.3 eV, 6.0 at 6.1 eV and 8.3 at 8.1 eV.", "Sunlight (AM1.5G) offers 2.1 mA/cm² above the band gap of 2.97 eV, of which a film 500 nm thick on a mirror, with no reflection at its front, absorbs 0.6. With only the radiative loss of a perfect absorber with that gap, a film's efficiency would be 1.4%."]}, "run_times": {"this_property": ["HSE06 single point with band energies (56 atoms, 8 k-points, bands at 4 k-points, spin-polarised): 2.0 min on 32 vCPUs (AMD EPYC).", "r²SCAN+U single point with independent-particle optics (56 atoms, 64 k-points, 16-point k-mesh for the optics, 466 bands, k·p interpolation between the k-points, spin-polarised): 7.2 min on 16 vCPUs (AMD EPYC).", "r²SCAN+U single point with independent-particle optics (56 atoms, 64 k-points, 1 k-point for the optics, 139 empty bands, spin-polarised): 10 min on 16 vCPUs (AMD EPYC).", "Together these used 5.8 vCPU-hours."]}}